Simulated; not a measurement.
{"material": "P6₂22 NbGe₂(0001) on Fd-3m TiW(111) [bcc (111)]", "family": "joints between two conductors", "design": {"substrate": "TiW", "film": "NbGe2", "fit": 1}, "method": "One abrupt interface between two stoichiometric slabs in vacuum, at 0 K, with the film strained to the substrate. Indices are on the axes of each space group's standard setting. Each crystal was relaxed beforehand in r²SCAN+rVV10 in VASP. The learned potential PET-MAD ranked its faces and endings, and with D3 chose the arrangement, and but for magnetic metals and some other magnets set the film's thinning and inner displacements and each slab's far face, which DFT holds as they are. r²SCAN+rVV10 in our DFT code (PAW, 480 eV, dipole correction) relaxed up to 6 Å on each side of the interface, and the same atoms of each slab alone, for up to three pairs of endings. The values are those of the pair with the highest work of separation less the cost of its two cuts, which is the potential's less what the bare slabs gain in DFT.", "check_against_measurements": {"summary": "The works were compared with published values for 30 pairs. The 6 pairs of solid elements, whose values rest on estimated surface energies, were 0.27 J/m² off (root mean square), but the 24 of a metal on a carbide, nitride or boride, mostly measured as liquid drops and then raised by 28% (the median by which the solid metals' calculated surface energies exceed their liquids' measured surface tensions), were 1.3 J/m² too high on average, and their differences hardly beat predicting none (1.15 against 1.26 J/m²). The work functions of 41 faces, nearly all of elements, were 0.31 eV off, and 0.11 eV too low on average. Works between other compounds, and the distance, are unchecked. About a fifth of the library was added after this comparison: most of its magnets, ordered alloys and semimetals, every crystal of over 24 atoms, and those with Pr, Nd or a noble gas.", "properties": {"work of separation": {"bar": "missed, with an error in a change of 1.18 J/m², against a bar of 0.45 and 1.44 for predicting no change", "least_change_taken_as_resolved": "1.45 J/m²"}, "contact potential": {"bar": "missed, with an error in a change of 0.41 eV, against a bar of 0.30 and 0.82 for predicting no change", "least_change_taken_as_resolved": "0.45 eV"}}}, "warnings": ["Under this face, TiW's ordered cell has planes with unlike shares of Ti and W, where a random alloy's are alike. So its bare levels and the values belong to this ordering and ending, and needn't be the alloy's.", "TiW is a small ordered cell, which stands for a crystal whose mixed atoms are usually disordered.", "Nothing tests how far the two crystals would react in time, or whether this interface could be grown. Other faces, endings or oxygen contents can give very different values."], "caution": "Some of these results are doubtful; see the notes after them.", "substrate": {"formula": "TiW", "space_group": "Fd-3m", "lattice_lengths_A": [6.341, 6.341, 6.341], "face": "(111)", "cells_in_the_ending": 1, "outer_planes_before_relaxing": "Ti, Ti at 0.9 Å, W at 1.8 Å, W at 2.7 Å", "on_the_relaxed_bare_face": "each element's outermost atom lies at a depth of 0.0 Å for Ti and 1.7 Å for W", "bare_work_function_eV": 3.34}, "film": {"formula": "NbGe2", "space_group": "P6_222", "lattice_lengths_A": [4.957, 4.957, 6.768], "face": "(0001)", "cells_in_the_ending": 1, "outer_planes_before_relaxing": "NbGe₂, NbGe₂ at 2.3 Å", "on_the_relaxed_bare_face": "each element's outermost atom lies at a depth of 0.0 Å for Ge and 0.3 Å for Nb", "note": "The lattice lengths are the unstrained crystal's, and the bare levels the strained film's.", "bare_work_function_eV": 4.27}, "fit": "3 cells of NbGe₂(0001) on 4 of TiW(111), with [01-10] along [10-1], in 69.6 Å² and 118 atoms; the film is strained by +4.5% and +4.5% in the plane and −2.0% along its normal", "values": {"work_of_separation_J_per_m2": 4.7, "shortest_distance_across_A": 2.54, "contact_potential_eV": 0.93}, "standard_errors": {"work_of_separation_J_per_m2": 0.45, "contact_potential_eV": 0.04, "shortest_distance_across_A": 0.03}, "definitions": {"work_of_separation_J_per_m2": "The energy to part the interface into two relaxed slabs, with the film still strained.", "shortest_distance_across_A": "The shortest distance between an atom of the substrate and one of the film.", "contact_potential_eV": "The film's work function less the substrate's, on the bare faces that join.", "standard_errors": "Rough allowances for tied endings, a field in a slab, charge in r²SCAN's bands or a semimetal's gap on the k-mesh. They aren't statistical, and leave out the method's own error."}, "search": ["the learned potential PET-MAD, with D3's dispersion, relaxed 30 placings of 3 pairs of endings, and has a work of separation of 4.42 J/m² for this one", "TiW ends, before relaxing and in one cell of its face, in Ti, Ti at 0.9 Å, W at 1.8 Å, W at 2.7 Å", "NbGe₂ ends, before relaxing and in one cell of its face, in NbGe₂, NbGe₂ at 2.3 Å", "TiW's indices are on its ordered cell's axes, and its (111) is the (111) face of its parent bcc", "NbGe₂ is chiral, and the search may have laid it in either hand"], "other_endings": ["in the same DFT with TiW ending in W, W at 0.9 Å, Ti at 1.8 Å, Ti at 2.7 Å, which ranks 0.61 J/m² behind: contact potential −0.19 eV and work of separation 4.11 J/m², with a bare work function of 4.47 eV for TiW and Ge–W nearest across (its joined cell's furthest atom, of W, moved 0.43 Å)", "in the same DFT with TiW ending in Ti, W at 0.9 Å, W at 1.8 Å, Ti at 2.7 Å, which ranks 0.67 J/m² behind: contact potential +1.01 eV and work of separation 3.80 J/m², with a bare work function of 3.26 eV for TiW and Ge–Ti nearest across (its joined cell's furthest atom, of Ge, moved 1.46 Å; less sure, for a rearranged joined cell and the start of a reaction or of mixing)", "another pair of endings ties with the first, in this ranking or in the potential's alone, so its values could have come first"], "bonding": "shortest distance across 2.54 Å (Ge–Ti, the film's atom first); contacts within 1.17 times their covalent radii and 0.7 Å of both atoms' shortest: Ge–Ti 33.0 per nm² at 2.54–3.23 Å, Ge–W 2.9 per nm² at 2.56–2.66 Å, Nb–Ti 12.9 per nm² at 2.64–3.07 Å", "structure": {"cell_A": [[8.968, 0.0, 0.0], [-4.484, 7.766, 0.0], [0.0, 0.0, 40.32]], "symbols": "W W Ti Ti W W Ti Ti W W Ti Ti W W Ti Ti W W Ti Ti W W Ti Ti W W Ti Ti W W Ti Ti W W Ti Ti W W Ti Ti W W Ti Ti W W Ti Ti W W Ti Ti W W Ti Ti W W Ti Ti W W Ti Ti Nb Ge Ge Nb Ge Ge Nb Ge Ge Nb Ge Ge Nb Ge Ge Nb Ge Ge Nb Ge Ge Nb Ge Ge Nb Ge Ge Nb Ge Ge Nb Ge Ge Nb Ge Ge Nb Ge Ge Nb Ge Ge Nb Ge Ge Nb Ge Ge Nb Ge Ge Nb Ge Ge", "substrate_atoms": 64, "positions_from_the_learned_potential_A": [[4.48, 7.76, 7.03], [2.25, 1.29, 7.74], [0.0, 2.59, 8.43], [4.48, 7.76, 9.51], [2.24, 1.29, 10.4], [-0.0, 2.59, 11.3], [0.0, 0.0, 12.21], [2.24, 1.29, 13.13], [0.0, 2.59, 14.04], [0.0, 0.0, 14.96], [2.25, 1.3, 15.9], [-0.01, 2.58, 16.76], [0.04, 0.01, 17.73], [2.25, 1.26, 18.73], [0.17, 2.67, 19.43], [8.49, 0.31, 20.46], [6.73, 3.88, 7.03], [0.0, 5.17, 7.74], [-2.24, 6.47, 8.43], [6.73, 3.88, 9.51], [-0.0, 5.18, 10.4], [-2.24, 6.47, 11.3], [-2.24, 3.88, 12.21], [0.0, 5.18, 13.13], [-2.24, 6.47, 14.04], [-2.24, 3.88, 14.96], [0.01, 5.18, 15.81], [-2.24, 6.49, 16.87], [-2.25, 3.91, 17.66], [-0.04, 5.2, 18.48], [-2.25, 6.49, 19.99], [6.72, 3.4, 20.29], [0.0, 7.76, 7.03], [6.73, 1.29, 7.74], [4.49, 2.59, 8.43], [-0.0, 7.76, 9.51], [6.72, 1.29, 10.4], [4.48, 2.59, 11.3], [4.48, 0.0, 12.21], [6.73, 1.29, 13.13], [4.48, 2.59, 14.04], [4.48, 0.0, 14.96], [6.72, 1.29, 15.82], [4.49, 2.57, 16.8], [4.44, 0.01, 17.73], [6.72, 1.28, 18.47], [4.31, 2.63, 19.56], [4.98, 0.22, 20.47], [2.24, 3.88, 7.03], [4.49, 5.17, 7.74], [2.24, 6.47, 8.43], [2.24, 3.88, 9.51], [4.48, 5.18, 10.4], [2.24, 6.47, 11.3], [2.24, 3.88, 12.21], [4.48, 5.18, 13.13], [2.24, 6.47, 14.04], [2.24, 3.88, 14.96], [4.48, 5.17, 15.84], [2.24, 6.49, 16.78], [2.25, 3.86, 17.71], [4.52, 5.19, 18.51], [2.26, 6.32, 19.47], [2.24, 3.91, 20.74], [0.04, 5.61, 33.07], [2.93, 0.48, 33.29], [6.12, 0.4, 33.28], [4.53, 0.43, 31.07], [1.57, 5.62, 31.03], [3.0, 3.01, 31.03], [2.29, 1.72, 28.85], [-0.71, 6.9, 28.85], [5.28, 1.73, 28.84], [0.1, 5.64, 26.69], [3.09, 0.45, 26.62], [6.09, 0.41, 26.59], [4.58, 0.54, 24.4], [1.52, 5.4, 24.36], [3.04, 3.11, 24.08], [2.26, 1.47, 21.91], [-0.86, 6.93, 22.43], [5.06, 2.23, 22.15], [0.04, 0.44, 33.07], [-1.55, 3.06, 33.29], [1.63, 2.99, 33.28], [0.04, 3.02, 31.07], [1.57, 0.44, 31.03], [-1.49, 5.6, 31.03], [-2.2, 4.31, 28.85], [-0.71, 1.72, 28.85], [0.8, 4.31, 28.84], [0.04, 0.42, 26.62], [-1.46, 3.02, 26.69], [1.62, 3.05, 26.61], [0.01, 3.01, 24.54], [1.58, 0.69, 24.46], [-1.35, 5.62, 24.62], [-2.27, 4.58, 22.55], [-0.23, 2.69, 21.98], [0.05, 5.18, 20.99], [4.53, 3.03, 33.07], [2.93, 5.65, 33.29], [-2.85, 5.58, 33.28], [4.53, 5.61, 31.07], [6.06, 3.03, 31.03], [7.48, 0.42, 31.03], [2.29, 6.9, 28.85], [3.78, 4.31, 28.85], [-3.68, 6.9, 28.84], [4.49, 3.03, 26.63], [2.99, 5.59, 26.61], [-3.01, 5.63, 26.66], [4.49, 5.53, 24.45], [6.01, 2.97, 24.48], [7.52, 0.56, 24.31], [2.34, 6.72, 22.32], [4.45, 5.14, 21.06], [-3.75, 7.05, 22.45]], "relaxed_positions_A": [[4.48, 7.76, 7.03], [2.25, 1.29, 7.74], [0.0, 2.59, 8.43], [4.48, 7.76, 9.51], [2.24, 1.29, 10.4], [-0.0, 2.59, 11.3], [0.0, 0.0, 12.21], [2.24, 1.29, 13.13], [0.0, 2.59, 14.04], [0.0, 0.0, 14.96], [2.24, 1.36, 15.86], [-0.05, 2.57, 16.92], [0.05, -0.03, 17.68], [2.24, 1.18, 18.64], [0.69, 3.01, 19.76], [8.57, 0.4, 20.27], [6.73, 3.88, 7.03], [0.0, 5.17, 7.74], [-2.24, 6.47, 8.43], [6.73, 3.88, 9.51], [-0.0, 5.18, 10.4], [-2.24, 6.47, 11.3], [-2.24, 3.88, 12.21], [0.0, 5.18, 13.13], [-2.24, 6.47, 14.04], [-2.24, 3.88, 14.96], [0.03, 5.16, 15.8], [-2.28, 6.53, 16.8], [-2.24, 3.97, 17.64], [-0.1, 5.24, 18.42], [-2.29, 6.47, 19.95], [6.7, 3.16, 20.19], [0.0, 7.76, 7.03], [6.73, 1.29, 7.74], [4.49, 2.59, 8.43], [0.0, 7.76, 9.51], [6.72, 1.29, 10.4], [4.48, 2.59, 11.3], [4.48, 0.0, 12.21], [6.73, 1.29, 13.13], [4.48, 2.59, 14.04], [4.48, 0.0, 14.96], [6.72, 1.31, 15.84], [4.51, 2.56, 16.97], [4.41, -0.03, 17.67], [6.72, 1.19, 18.42], [3.74, 3.0, 19.89], [4.87, 0.38, 20.29], [2.24, 3.88, 7.03], [4.49, 5.17, 7.74], [2.24, 6.47, 8.43], [2.24, 3.88, 9.51], [4.48, 5.18, 10.4], [2.24, 6.47, 11.3], [2.24, 3.88, 12.21], [4.48, 5.18, 13.13], [2.24, 6.47, 14.04], [2.24, 3.88, 14.96], [4.45, 5.15, 15.83], [2.23, 6.54, 16.82], [2.24, 3.88, 17.65], [4.59, 5.21, 18.5], [2.26, 5.97, 19.59], [2.08, 4.34, 22.3], [-0.01, 5.83, 33.11], [2.87, 0.69, 33.32], [6.06, 0.62, 33.32], [4.47, 0.65, 31.11], [1.52, 5.83, 31.07], [2.94, 3.23, 31.07], [2.23, 1.94, 28.88], [-0.76, 7.12, 28.89], [5.23, 1.94, 28.88], [0.01, 5.83, 26.68], [2.98, 0.58, 26.68], [6.0, 0.68, 26.65], [4.47, 0.67, 24.44], [1.44, 5.82, 24.36], [3.02, 3.18, 24.35], [2.26, 1.67, 22.02], [-0.94, 7.12, 22.34], [5.08, 2.21, 22.17], [-0.01, 0.66, 33.11], [-1.61, 3.28, 33.32], [1.58, 3.21, 33.32], [-0.01, 3.24, 31.11], [1.52, 0.66, 31.07], [-1.54, 5.82, 31.07], [-2.25, 4.53, 28.88], [-0.76, 1.94, 28.89], [0.74, 4.53, 28.88], [-0.01, 0.65, 26.65], [-1.52, 3.2, 26.7], [1.55, 3.28, 26.65], [-0.02, 3.26, 24.54], [1.53, 0.73, 24.48], [-1.48, 5.8, 24.53], [-2.22, 4.61, 22.4], [-0.48, 2.38, 22.1], [0.08, 5.36, 20.97], [4.47, 3.24, 33.11], [2.87, 5.87, 33.32], [-2.91, 5.8, 33.32], [4.47, 5.83, 31.11], [6.0, 3.25, 31.07], [7.43, 0.64, 31.07], [2.23, 7.12, 28.88], [3.72, 4.53, 28.89], [-3.74, 7.12, 28.88], [4.45, 3.22, 26.65], [2.92, 5.79, 26.62], [-3.01, 5.87, 26.67], [4.45, 5.78, 24.45], [5.95, 3.21, 24.45], [7.43, 0.75, 24.41], [2.29, 7.22, 22.22], [4.32, 5.29, 21.14], [-3.75, 7.22, 22.37]], "largest_force_eV_per_A": 0.074}, "notes_on_the_results": {"warnings": ["The joined cell has rearranged, moving an atom of Ti in TiW by 1.9 Å and an atom of Ge in NbGe₂ by 1.7 Å, and another search could end elsewhere.", "The crystals have begun to react or mix, and the values include that. These atoms have lost at least half of their shortest bonds to their own crystal, and are bonded to the other: 1 Ge of NbGe₂ (from Nb to W)."]}, "run_times": ["structure search with the learned potential PET-MAD and D3 (118 atoms): 186 s on 16 vCPUs (AMD EPYC).", "r²SCAN+rVV10 relaxation of a slab in our DFT code, 7 runs (54 to 118 atoms): 42 to 573 s each on 16 vCPUs (AMD EPYC, Intel Xeon).", "r²SCAN+rVV10 single point of a slab in our DFT code, 7 runs (54 to 118 atoms): 42 to 339 s each on 16 vCPUs (AMD EPYC, Intel Xeon)."]}